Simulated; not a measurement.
{"material": "Ca₅Sb₃ on CdS(10-10)", "family": "metallic compounds on III–V and II–VI semiconductors", "design": {"semiconductor": "CdS", "face": "(10-10)", "contact": "Ca5Sb3"}, "name": "Ca₅Sb₃ on CdS(10-10)", "semiconductor": "CdS", "semiconductor_face": "(10-10)", "contact": "Ca5Sb3", "contact_structure": "relaxed from COD 4002403", "contact_space_group": "P6_3/mcm", "spin": "none, so any magnetic order is left out", "terminating_element": null, "segregated_element": null, "method": "Periodic cells of alternating semiconductor and contact, each with two interfaces and its own orientation of the contact, which takes the strain. The learned potential PET-MAD chose each cell's endings and arrangement. Our DFT code then relaxed all but the semiconductor's middle in r²SCAN (PAW, 480 eV). A barrier joins r²SCAN's Fermi level to the bulk's HSE06 band edges through the electrostatic potential in that middle, with spin–orbit coupling in the valence edge. It and the interface energy are means of the cell's two interfaces. The interface energy is against the bulk semiconductor and the strained contact, whose strain energy is the learned potential's, at the chemical potentials given, which are in the middle of any range that is left free, and against the pure element for any added atoms. That with no reservoir has each cell at the potentials that favour it least, of those that the two crystals allow. A relaxation has settled once its forces are under 0.12 eV/Å and the next step promises under 0.03 eV, or once they are under 0.35 eV/Å and two steps have gained under 0.03 eV.", "check_against_measurements": {"summary": "This method failed its comparison with measurements on such contacts. Against 47 published barriers of cleanly laid contacts on III–V crystals, nearly all pure metals and two on an antimony-covered face, it was 0.30 eV off (root mean square), and 0.19 eV too low on average. The difference between two contacts on one crystal was 0.22 eV off, which is worse than the 0.17 eV of predicting none, though the difference between two semiconductors under one metal did beat that. These compounds, the ordered alloys and interface energies are unchecked. So these values are this method's, and aren't known to be a real contact's.", "properties": {}}, "notes": ["every interface is clean and at 0 K; the search lets the outer 3 to 4 Å of each crystal mix, which for a reactive metal can take up most or all of the contact, as that may be only 11 Å thick", "the search is short and can miss the lowest arrangement, and the barriers have no image lowering or band bending", "the k-mesh is shifted to leave out the zone's centre, so states at a band's very edge aren't sampled; a negative barrier means that the Fermi level lies in the band, and its size is rough", "VASP supplied the band edges' small steps from the k-mesh to the true extrema, and the spin–orbit shift", "the comparison with measurements above has no II–VI crystal; in a separate one, electron barriers on ZnS, ZnTe and CdTe were nearly 0.4 eV too low"], "caution": "Some of these results are doubtful; see the notes after them.", "electron_barrier_eV": -0.25, "hole_barrier_eV": 2.41, "hse06_band_gap_eV": 2.16, "interface_energy_J_per_m2": -0.99, "interface_energy_with_no_reservoir_J_per_m2": -0.23, "values_are": "means over the cells", "cells_without_a_result": 0, "barrier_standard_error_eV": 0.36, "barrier_standard_error_is": "from the difference between a cell's two interfaces", "chemical_potentials_against_the_elements_eV": {"Cd": -0.81, "S": -0.81, "Ca": -0.94, "Sb": -1.56}, "cells": [{"contact_face": "(11-20)", "contact_strains_percent": [6.3, -3.0], "area_angstrom2": 113.1, "formula": "Ca38Cd51S55Sb18", "electron_barrier_eV": -0.25, "hole_barrier_eV": 2.41, "interface_energy_J_per_m2": -0.99, "rough_electron_barriers_at_the_semiconductors_upper_and_lower_faces_from_the_field_in_its_middle_eV": [0.11, -0.6], "depth_of_the_deepest_atom_whose_bonding_differs_from_the_bulks_angstrom": 3.6, "k_mesh": [4, 2, 1], "largest_force_eV_per_angstrom": 0.089, "relaxation_settled": true, "thickest_mixed_layer_angstrom": 4.7, "contact_atoms": 56, "contact_atoms_over_3.6_angstrom_from_the_semiconductors": 28, "structure_from_the_learned_potential": {"lattice_angstrom": [[0.0, 6.778, 0.0], [-16.681, 0.0, 0.0], [0.47, 1.944, 40.026]], "species": ["Sb", "Sb", "Ca", "Sb", "Ca", "Sb", "Sb", "Ca", "Ca", "Cd", "Ca", "Ca", "Cd", "S", "S", "Cd", "S", "Ca", "S", "Ca", "S", "Cd", "S", "S", "Cd", "Ca", "S", "S", "S", "Cd", "Cd", "Cd", "Cd", "S", "Cd", "S", "Cd", "S", "Cd", "S", "Cd", "S", "Cd", "S", "Cd", "S", "Cd", "S", "Cd", "S", "Cd", "S", "Cd", "S", "Cd", "S", "Cd", "S", "Cd", "S", "Cd", "S", "Cd", "S", "Cd", "S", "Cd", "S", "Cd", "S", "Cd", "S", "Cd", "S", "Cd", "S", "Cd", "S", "Cd", "S", "Cd", "S", "Cd", "S", "Cd", "S", "Cd", "S", "Cd", "S", "Cd", "S", "Cd", "S", "Cd", "S", "Cd", "S", "Cd", "Cd", "Cd", "Cd", "S", "S", "S", "S", "Ca", "Ca", "S", "S", "Cd", "S", "Cd", "Ca", "Ca", "S", "S", "S", "S", "Ca", "Ca", "Cd", "S", "Ca", "Cd", "Ca", "Cd", "Ca", "Cd", "Sb", "Sb", "Sb", "Ca", "Ca", "Sb", "Sb", "Ca", "Ca", "Sb", "Ca", "Ca", "Ca", "Ca", "Sb", "Ca", "Ca", "Sb", "Sb", "Ca", "Ca", "Sb", "Sb", "Ca", "Ca", "Sb", "Ca", "Ca", "Ca", "Ca", "Sb", "Ca", "Ca"], "cartesian_positions_angstrom": [[-8.558, 3.23, -15.655], [-2.184, 3.503, -15.576], [-13.712, -0.09, -15.272], [-16.661, 0.069, -14.428], [-5.313, 3.235, -14.368], [-10.772, 6.684, -14.35], [-5.397, 6.641, -14.08], [-11.435, 3.265, -13.853], [-15.884, 3.414, -13.863], [-8.38, 4.198, -12.9], [-2.558, 5.216, -12.855], [-8.346, 0.574, -12.123], [-12.205, 6.351, -11.796], [-13.162, 3.986, -11.818], [-4.323, 3.521, -11.682], [-4.642, 0.858, -11.58], [-0.412, 3.94, -11.468], [-16.427, 6.66, -11.357], [-2.311, 0.355, -10.459], [-6.636, 3.655, -10.226], [-10.418, 0.61, -10.357], [-15.09, 3.286, -10.161], [-14.229, 0.823, -10.203], [-6.636, 0.889, -10.059], [-2.371, 2.916, -10.075], [-12.054, 2.58, -9.6], [-10.413, 4.056, -7.971], [-14.51, 4.073, -7.858], [-2.066, 4.014, -7.862], [-2.144, 6.568, -7.884], [-10.327, 6.58, -7.909], [-14.555, -0.125, -7.771], [-6.28, 0.02, -7.683], [-6.252, 4.252, -7.677], [-8.369, 3.354, -6.568], [-8.418, 0.809, -6.612], [-4.171, 3.334, -6.548], [-4.112, 0.786, -6.66], [-16.646, 3.27, -6.552], [-16.703, 0.701, -6.735], [-12.333, 3.34, -6.465], [-12.433, 0.782, -6.726], [-4.17, 0.003, -4.214], [-4.17, 4.226, -4.214], [-16.681, 0.003, -4.214], [-16.681, 4.226, -4.214], [-12.511, 0.003, -4.214], [-12.511, 4.226, -4.214], [-8.341, 0.003, -4.214], [-8.341, 4.226, -4.214], [-6.256, 3.392, -3.01], [-6.256, 0.837, -3.01], [-2.085, 3.392, -3.01], [-2.085, 0.837, -3.01], [-14.596, 3.392, -3.01], [-14.596, 0.837, -3.01], [-10.426, 3.392, -3.01], [-10.426, 0.837, -3.01], [-2.085, 0.003, -0.602], [-2.085, 4.226, -0.602], [-14.596, 0.003, -0.602], [-14.596, 4.226, -0.602], [-10.426, 0.003, -0.602], [-10.426, 4.226, -0.602], [-6.256, 0.003, -0.602], [-6.256, 4.226, -0.602], [-4.17, 3.392, 0.602], [-4.17, 0.837, 0.602], [-16.681, 3.392, 0.602], [-16.681, 0.837, 0.602], [-12.511, 3.392, 0.602], [-12.511, 0.837, 0.602], [-8.341, 3.392, 0.602], [-8.341, 0.837, 0.602], [-16.681, 0.003, 3.01], [-16.681, 4.226, 3.01], [-12.511, 0.003, 3.01], [-12.511, 4.226, 3.01], [-8.341, 0.003, 3.01], [-8.341, 4.226, 3.01], [-4.17, 0.003, 3.01], [-4.17, 4.226, 3.01], [-2.085, 3.392, 4.214], [-2.085, 0.837, 4.214], [-14.596, 3.392, 4.214], [-14.596, 0.837, 4.214], [-10.426, 3.392, 4.214], [-10.426, 0.837, 4.214], [-6.256, 3.392, 4.214], [-6.256, 0.837, 4.214], [-14.612, -0.002, 6.612], [-14.573, 4.188, 6.647], [-10.425, 0.094, 6.655], [-10.503, 4.297, 6.576], [-6.324, 0.098, 6.62], [-6.18, 4.319, 6.584], [-2.052, -0.019, 6.541], [-1.906, 4.21, 6.638], [-12.496, 3.205, 7.706], [-8.377, 3.575, 7.584], [-4.07, 3.515, 7.628], [-16.516, 3.349, 8.008], [-12.543, 0.643, 7.967], [-0.046, 0.76, 7.921], [-4.202, 0.86, 7.899], [-8.329, 0.97, 8.01], [-2.095, 1.485, 9.573], [-6.118, 2.098, 9.855], [-8.016, 4.108, 10.026], [-12.259, 3.301, 10.275], [-1.335, 4.628, 10.296], [-3.745, 3.593, 10.27], [-15.199, 3.73, 10.504], [-9.648, 1.921, 10.425], [-13.227, 0.757, 10.764], [-1.594, 6.704, 11.638], [-14.832, 5.666, 12.053], [-10.85, 6.598, 12.005], [-7.43, 1.348, 12.1], [-8.183, 5.575, 12.219], [-12.499, 4.407, 12.693], [-4.575, 4.62, 12.657], [-14.256, 2.166, 13.096], [-16.47, 0.557, 13.576], [-3.467, 0.405, 13.42], [-15.861, 4.035, 14.106], [-10.569, 0.023, 14.51], [-7.187, 1.969, 14.682], [-3.092, 2.834, 14.619], [-13.226, 5.425, 15.577], [-7.994, 5.322, 15.398], [-1.791, 5.379, 15.473], [-13.331, 1.926, 15.758], [-4.926, 5.465, 15.892], [0.232, 2.036, 16.631], [-10.073, 1.875, 16.605], [-15.75, 5.609, 17.18], [-10.689, 4.992, 17.062], [-4.957, 2.023, 17.036], [-7.529, 3.614, 18.151], [-2.206, 3.71, 18.15], [-7.614, 0.251, 18.135], [-2.316, 0.405, 18.038], [-4.907, 5.403, 19.386], [-10.814, 1.793, 19.555], [-15.698, 2.015, 19.572], [0.329, 5.393, 20.109], [-10.122, 5.257, 20.03], [-4.919, 1.987, 20.283], [-13.24, 5.337, 20.66], [-7.962, 1.899, 21.088], [-1.88, 2.031, 21.054], [-7.246, 5.323, 21.471], [-2.562, 5.453, 21.498], [-13.239, 1.918, 21.513], [-15.965, 3.718, 22.835], [-10.512, 3.575, 22.776], [-16.074, 0.288, 22.845], [-10.48, 0.145, 22.835], [-13.191, 5.289, 23.906], [-2.426, 2.214, 24.119], [-7.426, 1.83, 24.176]]}, "structure_relaxed_in_r2scan": {"lattice_angstrom": [[0.0, 6.778, 0.0], [-16.681, 0.0, 0.0], [0.267, 2.067, 40.066]], "species": ["Sb", "Sb", "Ca", "Sb", "Ca", "Sb", "Sb", "Ca", "Ca", "Cd", "Ca", "Ca", "Cd", "S", "S", "Cd", "S", "Ca", "S", "Ca", "S", "Cd", "S", "S", "Cd", "Ca", "S", "S", "S", "Cd", "Cd", "Cd", "Cd", "S", "Cd", "S", "Cd", "S", "Cd", "S", "Cd", "S", "Cd", "S", "Cd", "S", "Cd", "S", "Cd", "S", "Cd", "S", "Cd", "S", "Cd", "S", "Cd", "S", "Cd", "S", "Cd", "S", "Cd", "S", "Cd", "S", "Cd", "S", "Cd", "S", "Cd", "S", "Cd", "S", "Cd", "S", "Cd", "S", "Cd", "S", "Cd", "S", "Cd", "S", "Cd", "S", "Cd", "S", "Cd", "S", "Cd", "S", "Cd", "S", "Cd", "S", "Cd", "S", "Cd", "Cd", "Cd", "Cd", "S", "S", "S", "S", "Ca", "Ca", "S", "S", "Cd", "S", "Cd", "Ca", "Ca", "S", "S", "S", "S", "Ca", "Ca", "Cd", "S", "Ca", "Cd", "Ca", "Cd", "Ca", "Cd", "Sb", "Sb", "Sb", "Ca", "Ca", "Sb", "Sb", "Ca", "Ca", "Sb", "Ca", "Ca", "Ca", "Ca", "Sb", "Ca", "Ca", "Sb", "Sb", "Ca", "Ca", "Sb", "Sb", "Ca", "Ca", "Sb", "Ca", "Ca", "Ca", "Ca", "Sb", "Ca", "Ca"], "cartesian_positions_angstrom": [[-8.234, 3.039, -15.694], [-1.967, 3.407, -15.606], [-13.462, -0.184, -15.157], [-16.514, -0.027, -14.539], [-5.094, 3.193, -14.432], [-10.376, 6.409, -14.518], [-5.12, 6.621, -14.084], [-11.532, 3.077, -13.741], [-15.522, 3.24, -13.761], [-8.44, 4.239, -13.063], [-2.35, 5.208, -12.906], [-8.405, 0.621, -12.171], [-12.624, 7.076, -12.173], [-13.325, 4.292, -11.91], [-4.236, 3.534, -11.712], [-4.48, 0.858, -11.584], [-0.325, 3.956, -11.507], [-15.967, 6.581, -11.522], [-2.072, 0.388, -10.52], [-6.603, 3.682, -10.353], [-10.505, 0.656, -10.468], [-15.052, 3.455, -10.077], [-14.301, 1.079, -9.859], [-6.566, 0.888, -10.152], [-2.247, 2.927, -10.151], [-11.953, 2.8, -9.892], [-10.476, 4.137, -7.976], [-14.601, 4.269, -7.736], [-2.138, 4.046, -7.891], [-2.169, 6.612, -7.996], [-10.414, 6.692, -8.045], [-14.606, 0.056, -7.582], [-6.337, 0.046, -7.75], [-6.316, 4.261, -7.743], [-8.438, 3.374, -6.614], [-8.461, 0.82, -6.622], [-4.241, 3.342, -6.591], [-4.156, 0.782, -6.676], [-16.724, 3.33, -6.585], [-16.836, 0.775, -6.645], [-12.444, 3.396, -6.541], [-12.404, 0.84, -6.614], [-4.17, 0.003, -4.214], [-4.17, 4.226, -4.214], [-16.681, 0.003, -4.214], [-16.681, 4.226, -4.214], [-12.511, 0.003, -4.214], [-12.511, 4.226, -4.214], [-8.341, 0.003, -4.214], [-8.341, 4.226, -4.214], [-6.256, 3.392, -3.01], [-6.256, 0.837, -3.01], [-2.085, 3.392, -3.01], [-2.085, 0.837, -3.01], [-14.596, 3.392, -3.01], [-14.596, 0.837, -3.01], [-10.426, 3.392, -3.01], [-10.426, 0.837, -3.01], [-2.085, 0.003, -0.602], [-2.085, 4.226, -0.602], [-14.596, 0.003, -0.602], [-14.596, 4.226, -0.602], [-10.426, 0.003, -0.602], [-10.426, 4.226, -0.602], [-6.256, 0.003, -0.602], [-6.256, 4.226, -0.602], [-4.17, 3.392, 0.602], [-4.17, 0.837, 0.602], [-16.681, 3.392, 0.602], [-16.681, 0.837, 0.602], [-12.511, 3.392, 0.602], [-12.511, 0.837, 0.602], [-8.341, 3.392, 0.602], [-8.341, 0.837, 0.602], [-16.681, 0.003, 3.01], [-16.681, 4.226, 3.01], [-12.511, 0.003, 3.01], [-12.511, 4.226, 3.01], [-8.341, 0.003, 3.01], [-8.341, 4.226, 3.01], [-4.17, 0.003, 3.01], [-4.17, 4.226, 3.01], [-2.085, 3.392, 4.214], [-2.085, 0.837, 4.214], [-14.596, 3.392, 4.214], [-14.596, 0.837, 4.214], [-10.426, 3.392, 4.214], [-10.426, 0.837, 4.214], [-6.256, 3.392, 4.214], [-6.256, 0.837, 4.214], [-14.645, -0.038, 6.638], [-14.551, 4.168, 6.626], [-10.504, 0.086, 6.699], [-10.54, 4.295, 6.56], [-6.325, 0.108, 6.652], [-6.252, 4.337, 6.545], [-2.143, 0.018, 6.605], [-2.008, 4.256, 6.567], [-12.513, 3.26, 7.873], [-8.426, 3.606, 7.656], [-4.136, 3.658, 7.728], [-16.584, 3.547, 8.078], [-12.635, 0.663, 7.976], [-0.099, 0.843, 7.973], [-4.217, 0.94, 7.875], [-8.378, 0.97, 7.941], [-2.203, 1.678, 9.805], [-6.115, 1.983, 9.889], [-7.969, 4.012, 10.058], [-11.895, 3.176, 10.311], [-0.222, 5.647, 9.83], [-4.006, 3.626, 10.254], [-16.407, 3.142, 11.13], [-9.56, 1.778, 10.468], [-13.203, 0.835, 10.879], [-1.896, 6.479, 11.541], [-15.003, 5.58, 11.855], [-10.822, 6.491, 12.026], [-7.4, 1.176, 12.109], [-8.201, 5.434, 12.269], [-12.616, 4.374, 12.553], [-4.325, 4.486, 12.674], [-13.999, 2.07, 13.275], [-16.62, 0.643, 13.24], [-3.643, 0.487, 13.479], [-15.813, 3.96, 14.079], [-10.581, 0.029, 14.512], [-6.812, 1.861, 14.593], [-2.39, 2.901, 14.313], [-13.11, 5.374, 15.572], [-7.882, 5.257, 15.432], [-1.64, 5.526, 15.503], [-13.206, 1.915, 15.838], [-4.784, 5.317, 15.803], [0.391, 2.059, 16.699], [-9.901, 1.82, 16.633], [-15.638, 5.636, 17.157], [-10.581, 4.964, 17.068], [-4.816, 1.978, 17.077], [-7.422, 3.552, 18.102], [-2.084, 3.702, 18.057], [-7.442, 0.209, 18.088], [-2.194, 0.394, 18.082], [-4.816, 5.347, 19.37], [-10.733, 1.746, 19.555], [-15.597, 2.025, 19.61], [0.389, 5.4, 20.116], [-10.043, 5.204, 20.062], [-4.825, 1.972, 20.264], [-13.17, 5.294, 20.687], [-7.888, 1.845, 21.053], [-1.779, 2.036, 21.058], [-7.164, 5.274, 21.448], [-2.495, 5.444, 21.49], [-13.149, 1.89, 21.583], [-15.948, 3.725, 22.86], [-10.393, 3.499, 22.833], [-16.011, 0.287, 22.882], [-10.394, 0.076, 22.875], [-13.187, 5.269, 23.886], [-2.413, 2.242, 24.076], [-7.282, 1.818, 24.12]]}}], "notes_on_the_results": {"notes": ["at electron barriers under 0.18 eV the Fermi level is inside r²SCAN's own conduction band, whose electrons may hold the barrier up", "in its cell the two crystals have mixed, so the interface isn't abrupt: the barrier there is that of the mixed layer found, and not of the contact's own crystal and face, and the interface energy includes the heat of that reaction, as far as this thin cell and short search let it go", "the search could add or remove atoms at the chemical potentials given, as if from a reservoir, and the interface energy includes what that gained; had the two crystals been their only source, with pure elements left over, the same cells would give −0.23 J/m², or less if those elements reacted in turn", "the calculated gap is 0.2 to 0.4 eV narrower than the measured one"]}, "run_times": ["structure search with the learned potential PET-MAD (162 atoms): 811 s on 16 vCPUs (AMD EPYC).", "r²SCAN relaxation in our DFT code (162 atoms): 710 s on 16 vCPUs (AMD EPYC).", "r²SCAN single point in our DFT code (162 atoms): 320 s on 60 vCPUs (AMD EPYC)."]}